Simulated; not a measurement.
{"formula": "YNiGa6", "space_group": "P4/mmm", "property": "plasma frequency and Fermi velocity", "method": {"name": "r²SCAN", "program": "The DFT code and BoltzTraP2 26.3.1", "known_error": "In our tests on 28 metals, its plasma frequencies missed the measured ones by 13% in the median and were mostly too high, most of all in the magnets Fe and FeSn, at 1.7 and 2.6 times the measured."}, "notes": ["BoltzTraP2 interpolated the bands from 918 irreducible k-points. The sums over the Fermi surface are at 300 K, without spin–orbit coupling. The plasma frequency is Drude's, unscreened. All electrons are taken to have one mean free path λ, which isn't calculated. Correlations that make electrons heavier are left out."], "structure": {"cell": {"a": 4.159, "c": 7.967}, "sites": [["Y", "1a", 0, 0, 0], ["Ni", "1b", 0, 0, 0.5], ["Ga", "2h", 0.5, 0.5, 0.1486], ["Ga", "4i", 0, 0.5, 0.3362]], "relaxed_in": "r²SCAN", "starting_structure": "a calculated one from the Alexandria database"}, "values": {"plasma_frequency_eV": 5.15, "rms_fermi_velocity_1e5_m_per_s": 8.76, "resistivity_times_mean_free_path_1e-16_ohm_m2": 17.6, "lowest_plasma_frequency_eV": 3.85, "highest_plasma_frequency_eV": 5.69, "resistivity_times_mean_free_path_along_best_axis_1e-16_ohm_m2": 14.9, "resistivity_times_mean_free_path_along_worst_axis_1e-16_ohm_m2": 27.8}, "ground_state": {"method": "r²SCAN", "program": "dft", "energy_above_hull_meV_per_atom": 20, "magnetic_order": "none"}, "notes_on_the_results": {"notes": ["The plasma frequency is 5.69 eV in the ab plane and 3.85 along c, with a root mean square of 5.15. On their own k-mesh, these sums have 0.23 states per eV and atom at the Fermi level.", "The resistivity times λ is 14.9 × 10⁻¹⁶ Ω m² in the ab plane and 27.8 along c, with a harmonic mean of 17.6."]}, "run_times": {"this_property": ["r²SCAN single point with band energies, 2 runs (8 atoms, 384 k-points): 12 s (bands at 65 k-points) and 16 s (bands at 147 k-points) on 4 vCPUs (AMD EPYC).", "r²SCAN single point with band energies, 5 runs (8 atoms, 384 k-points): from 9 s (bands at 354 k-points) to 16 s (bands at 918 k-points) on 16 vCPUs (AMD EPYC), summing to 54 s.", "BoltzTraP2, band interpolation and Boltzmann transport, 4 runs (8 atoms): from 8 s (4 bands, 65 irreducible k-points) to 15 s (5 bands, 918 irreducible k-points) on 4 vCPUs (Intel Xeon), summing to 43 s.", "Together these used 19 vCPU-minutes."]}}